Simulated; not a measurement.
{"formula": "PbZrO3", "space_group": "P4mm", "property": "effective masses", "method": {"name": "r²SCAN without spin–orbit coupling or phonons, as the bare bands' conductivity masses, averaged over each edge's carriers at 300 K", "program": "The DFT code and BoltzTraP2 26.3.1", "known_error": "Without spin–orbit coupling, masses in compounds of Tl, Pb, Bi, Po or At can be far off, and in our tests on two lead chalcogenides were about four times the measured ones or more."}, "notes": ["A carrier's mass is the harmonic mean over directions.", "The distance to the next band is the least at one k-point, among the states within 0.1 eV of the edge.", "Spin–orbit coupling on its heavy atoms can change the masses markedly.", "The remaining notes are on the crystal's structure and ground state.", "The gap in r²SCAN is typically 20 to 30% too narrow, by our tests.", "With spin–orbit coupling a gap in r²SCAN is usually too narrow, so it needn't be nearer the real one than the gap without."], "caution": "The crystal's structure or ground state is in some doubt; see the notes after the results.", "structure": {"cell": {"a": 4.134, "c": 4.281}, "sites": [["Pb", "1a", 0, 0, 0], ["Zr", "1b", 0.5, 0.5, 0.4279], ["O", "1b", 0.5, 0.5, 0.8878], ["O", "2c", 0.5, 0, 0.3483]], "relaxed_in": "r²SCAN", "starting_structure": "a calculated one from the Open Quantum Materials Database"}, "values": {"electron_mass_mₑ": 0.35, "electron_masses_by_direction_mₑ": {"in the ab plane": 0.41, "along c": 0.27}, "electron_density_of_states_mass_mₑ": 0.35, "effective_density_of_conduction_states_at_300_K_per_cm3": 5.2e+18, "conduction_bottom_at": "Z", "distance_to_the_next_conduction_band_eV": 1.17, "hole_mass_mₑ": 0.66, "hole_masses_by_direction_mₑ": {"in the ab plane": 0.53, "along c": 1.3}, "hole_density_of_states_mass_mₑ": 1.1, "effective_density_of_valence_states_at_300_K_per_cm3": 3e+19, "valence_top_at": "X", "distance_to_the_next_valence_band_eV": 0.7}, "ground_state": {"method": "r²SCAN", "program": "dft", "energy_above_hull_meV_per_atom": 48, "magnetic_order": "none"}, "notes_on_the_results": {"notes": ["The remaining notes are on the crystal's structure and ground state.", "Another structure of this formula, a measured one (COD 2003071) in space group Pbam, lies 14 meV per atom below the crystal."]}, "run_times": {"this_property": ["r²SCAN single point with band energies, 6 runs (5 atoms, 128 k-points): from 7 s (bands at 80 k-points) to 13 s (bands at 230 k-points) on 4 vCPUs, summing to 56 s.", "BoltzTraP2, band interpolation and Boltzmann transport (5 atoms, 3 bands, 550 irreducible k-points): 42 s on 4 vCPUs (AMD EPYC).", "Together these used 6.5 vCPU-minutes."]}}